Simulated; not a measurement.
{"material": "amorphous SiO₂/largely crystalline HfO₂ with an oxide layer of 75% Mo and 25% Ge", "family": "dipole layers between amorphous silica and largely crystalline hafnia", "design": {"dopant": "Ge", "codopant": "Mo", "share": 75}, "added_cations_1e14_per_cm2": {"Ge": 1.81, "Mo": 5.44}, "method": "Learned potentials made this structure. NEP89 quenched the two films, and PET-MAD relaxed them, and then, with every mass set to 25 u, melted the middle of the stack at 5000 K, held it at 3200 K for 4.5 ps, cooled it to 1400 K in 9 ps and then to 100 K, and relaxed it. r²SCAN at 500 eV (PAW, Γ point, dipole correction) then relaxed it for up to 12 steps, towards 0.12 eV/Å. Atoms tagged 0 stayed where the potentials put them, and those tagged 2 moved as one body. The undoped stacks' and crystalline oxides' values were calculated beforehand in the DFT code, with the same PAW files. A threshold shift is the vacuum step of a blank, which is the same stack with a layer of HfO₂, less this stack's.", "check_against_measurements": "This method missed its check: for six elements, differences between mean shifts were 0.32 V off, where 0.25 was allowed and predicting no change gives 0.44. That supports a large change's direction, and not its size. The other quantities are unchecked. No measured shift was compared for Ge. No measured shift was compared for Mo.", "limits": "There is no silicon channel, gate metal or fixed charge, and the layer was put at the interface by hand. The potentials have no explicit long-range electrostatics. PET-MAD's energies favour large dipoles more than r²SCAN's do, so it probably exaggerates differences between layers. The slab's free faces can set its gap. The melt's height is fixed by an assumed volume for each oxide, which the added thickness mostly repeats.", "note": "This is one small glass. Its step scatters from glass to glass by 0.6 to 1.2 V, depending on the layer, so only the mean of many is a prediction. A state's shares are as the DFT code divides it among the atoms, and another division would give other shares.", "zero_of_the_shifts": "The blank only adds HfO₂ to HfO₂, which should shift nothing, yet its vacuum step lies 0.26 ± 0.05 V from that of the stack with no layer, for an unknown cause. So the zero of these shifts is unsure by about that much, and those from the blank were mostly more negative than the measured ones. This layer's mean shift is negative from the blank and positive from the stack with no layer, so the calculation doesn't show which way it moves a threshold.", "threshold_shift_of_all_cells_V": {"mean": -0.179, "standard_error": 0.084, "cells": 123, "mean_from_the_stack_with_no_layer": 0.086}, "r2SCAN": {"vacuum_step_hafnia_less_silica_eV": -0.872, "slab_gap_eV": 2.655, "highest_filled_state_shares": {"O": 0.96, "Si": 0.0, "Hf": 0.04, "Ge": 0.0, "Mo": 0.0}, "lowest_empty_state_shares": {"O": 0.4, "Si": 0.0, "Hf": 0.04, "Ge": 0.0, "Mo": 0.56}, "threshold_shift_V": -0.299, "largest_force_left_eV_per_angstrom": 1.366, "dopants": {"Ge": {"effective_coordination_number": 4.47, "oxygen_bond_angstrom": 1.793, "share_of_its_oxygens_on_Si": 0.0, "share_of_its_oxygens_on_Hf": 0.89}, "Mo": {"effective_coordination_number": 3.87, "oxygen_bond_angstrom": 1.775, "share_of_its_oxygens_on_Si": 0.04, "share_of_its_oxygens_on_Hf": 0.65}}, "Si_O_Si_bridges": 47, "oxygens_on_one_Si": 2, "O_O_bonds": 0}, "structure_from_the_learned_potentials": {"cell_angstrom": [10.5, 10.5, 30.0], "elements": "O O O O O Si Si O O O O O O O Si O O Si O O O Si Si Si Si O O Si O O O Si O Si O O O O O O O Si O O O Si O Si O O Si Si O O Si O Si O O Si Si O O O Si O Si O O Si O Si Hf Hf Hf Hf Hf O O O O Hf O O Hf O Hf Hf Hf O O O O Hf O Hf O O O O O O O O O O O O O O O Hf Hf O Hf O Hf O O O Hf O Hf O O O O Hf O Hf O Hf Hf Hf O O O O O O O O O Hf Ge Ge O Mo O Mo O O O O O O Mo O O Mo O O O O O O O O O O Mo O O Mo", "tags": "111011110011111000011110100010110000011011011000010000010010110001100001212121212122212122111222111222212211211212212212111122111111212212212211111111111111111111111111111111", "positions_angstrom": [[2.902, 8.609, 12.497], [2.214, 7.546, 10.169], [2.156, 4.642, 9.857], [6.349, 4.383, 5.573], [6.908, 9.022, 9.033], [2.989, 7.247, 11.562], [1.825, 4.559, 11.443], [7.206, 7.689, 11.254], [3.03, 7.819, 5.926], [0.044, 4.913, 8.304], [10.496, 0.148, 9.918], [8.072, 3.49, 11.908], [8.142, 10.275, 11.087], [4.57, 7.046, 11.211], [3.598, 9.963, 11.785], [4.617, 9.996, 6.094], [5.6, 1.878, 5.58], [1.66, 4.864, 8.36], [2.139, 3.711, 7.328], [2.248, 5.954, 12.178], [3.85, 6.895, 17.453], [6.576, 3.567, 11.283], [2.48, 8.837, 9.232], [7.954, 4.515, 5.838], [6.06, 6.604, 10.747], [3.749, 8.804, 8.274], [10.024, 2.492, 7.259], [2.183, 3.877, 5.707], [6.53, 2.971, 9.759], [4.959, 3.397, 7.653], [10.065, 9.836, 12.658], [9.539, 3.215, 11.284], [3.728, 3.622, 5.277], [8.817, 10.15, 5.974], [9.662, 0.844, 5.242], [1.021, 2.878, 5.112], [1.15, 9.013, 8.272], [5.415, 2.765, 12.103], [6.293, 6.509, 9.138], [2.187, 6.271, 7.765], [0.24, 4.243, 11.666], [3.93, 2.335, 11.554], [5.723, 0.973, 8.052], [9.336, 8.451, 9.67], [2.966, 9.977, 10.287], [6.803, 7.678, 8.124], [1.872, 5.429, 5.298], [10.202, 9.527, 8.756], [5.679, 7.827, 6.956], [3.343, 0.991, 12.244], [5.149, 3.364, 6.025], [10.038, 2.383, 5.631], [9.385, 9.998, 7.475], [8.171, 4.303, 7.453], [5.798, 0.552, 6.47], [4.102, 2.158, 9.924], [9.48, 3.697, 8.201], [8.848, 3.365, 5.091], [9.966, 1.76, 11.82], [4.233, 8.568, 6.76], [7.879, 8.858, 10.325], [9.304, 3.136, 9.686], [7.244, 10.468, 6.09], [8.555, 5.945, 5.321], [9.135, 7.288, 6.04], [2.837, 3.438, 11.968], [5.322, 2.352, 8.85], [8.223, 7.359, 7.399], [0.26, 7.228, 6.218], [1.817, 6.752, 6.254], [8.934, 8.699, 5.239], [9.705, 0.266, 11.329], [0.933, 1.38, 24.472], [5.06, 4.872, 20.732], [3.528, 3.131, 23.388], [10.097, 8.499, 20.738], [8.776, 6.63, 23.364], [3.74, 3.165, 21.26], [2.411, 4.879, 23.092], [6.542, 4.731, 19.016], [7.656, 4.881, 23.08], [2.555, 3.05, 19.386], [4.899, 3.135, 24.861], [7.341, 10.125, 24.898], [6.193, 1.379, 24.484], [9.393, 1.566, 19.149], [3.529, 6.632, 23.385], [7.814, 2.89, 19.659], [8.774, 10.13, 23.363], [2.085, 3.128, 24.909], [8.923, 4.685, 19.394], [9.153, 10.237, 21.313], [5.526, 8.831, 16.343], [6.193, 4.88, 24.481], [10.143, 3.13, 24.839], [0.937, 4.878, 24.474], [6.249, 5.144, 11.356], [4.065, 10.203, 21.251], [3.752, 4.826, 19.209], [4.938, 1.387, 22.902], [4.938, 8.381, 22.901], [7.342, 6.631, 24.895], [2.084, 6.631, 24.901], [1.156, 9.92, 20.967], [7.657, 8.38, 23.077], [10.185, 1.384, 22.883], [6.289, 3.179, 20.958], [9.06, 3.013, 21.272], [10.186, 8.384, 22.884], [6.111, 6.689, 20.657], [9.912, 2.214, 16.54], [6.195, 8.378, 24.479], [7.791, 6.48, 19.519], [7.341, 3.132, 24.897], [0.937, 8.382, 24.472], [0.846, 6.78, 20.478], [3.526, 10.134, 23.384], [4.897, 10.134, 24.856], [1.295, 6.871, 17.455], [2.082, 10.131, 24.905], [9.879, 0.401, 17.519], [8.972, 6.589, 21.207], [5.036, 1.484, 20.756], [5.703, 9.061, 19.244], [10.144, 6.632, 24.839], [4.897, 6.632, 24.861], [1.082, 3.073, 20.926], [4.654, 8.307, 20.748], [6.886, 0.906, 19.955], [2.381, 6.383, 19.164], [3.643, 6.502, 21.185], [10.445, 4.823, 20.711], [8.774, 3.131, 23.364], [0.035, 1.299, 20.83], [2.41, 1.383, 23.089], [10.186, 4.879, 22.886], [7.209, 2.83, 17.53], [2.412, 8.384, 23.091], [4.936, 4.885, 22.901], [6.684, 6.665, 17.513], [10.141, 10.136, 24.838], [7.657, 1.38, 23.086], [1.215, 4.709, 19.094], [5.336, 9.037, 14.106], [7.229, 9.869, 19.121], [1.98, 9.906, 19.312], [2.904, 8.384, 19.635], [5.24, 7.108, 16.464], [1.507, 2.644, 14.469], [10.271, 6.352, 16.687], [0.331, 9.412, 18.648], [4.105, 10.465, 14.896], [4.177, 1.89, 19.1], [1.294, 0.625, 16.227], [3.161, 10.059, 17.835], [8.396, 5.034, 16.334], [8.821, 10.007, 14.082], [2.231, 8.58, 15.62], [9.198, 6.893, 18.005], [0.979, 2.987, 16.038], [5.542, 4.881, 16.075], [5.137, 9.677, 12.228], [8.202, 1.054, 13.966], [8.011, 10.252, 17.63], [7.341, 8.953, 14.099], [1.554, 1.171, 19.262], [0.469, 4.74, 15.941], [9.623, 9.938, 15.619], [9.982, 7.328, 15.344], [8.241, 8.525, 19.73], [2.751, 10.106, 16.094], [2.293, 2.995, 17.242], [4.969, 7.119, 14.6], [6.921, 4.53, 17.106]]}, "structure_after_r2SCAN": {"cell_angstrom": [10.5, 10.5, 30.0], "elements": "O O O O O Si Si O O O O O O O Si O O Si O O O Si Si Si Si O O Si O O O Si O Si O O O O O O O Si O O O Si O Si O O Si Si O O Si O Si O O Si Si O O O Si O Si O O Si O Si Hf Hf Hf Hf Hf O O O O Hf O O Hf O Hf Hf Hf O O O O Hf O Hf O O O O O O O O O O O O O O O Hf Hf O Hf O Hf O O O Hf O Hf O O O O Hf O Hf O Hf Hf Hf O O O O O O O O O Hf Ge Ge O Mo O Mo O O O O O O Mo O O Mo O O O O O O O O O O Mo O O Mo", "tags": "111011110011111000011110100010110000011011011000010000010010110001100001212121212122212122111222111222212211211212212212111122111111212212212211111111111111111111111111111111", "positions_angstrom": [[2.776, 8.515, 12.481], [2.154, 7.498, 10.138], [2.166, 4.607, 9.843], [6.349, 4.383, 5.573], [6.934, 9.018, 9.041], [2.938, 7.196, 11.531], [1.794, 4.493, 11.416], [7.188, 7.694, 11.259], [3.03, 7.819, 5.926], [0.044, 4.913, 8.304], [10.498, 0.19, 9.869], [8.007, 3.521, 11.909], [8.194, 10.253, 11.115], [4.522, 7.071, 11.136], [3.635, 9.809, 11.901], [4.617, 9.996, 6.094], [5.6, 1.878, 5.58], [1.66, 4.864, 8.36], [2.139, 3.711, 7.328], [2.292, 5.855, 12.152], [5.029, 6.56, 17.531], [6.506, 3.592, 11.292], [2.487, 8.814, 9.251], [7.954, 4.515, 5.838], [6.025, 6.626, 10.738], [3.749, 8.804, 8.274], [10.024, 2.492, 7.259], [2.183, 3.877, 5.707], [6.482, 2.979, 9.774], [4.959, 3.397, 7.653], [10.291, 9.975, 12.608], [9.468, 3.267, 11.27], [3.728, 3.622, 5.277], [8.817, 10.15, 5.974], [9.662, 0.844, 5.242], [1.021, 2.878, 5.112], [1.15, 9.013, 8.272], [5.337, 2.801, 12.103], [6.29, 6.516, 9.135], [2.187, 6.271, 7.765], [0.187, 4.283, 11.629], [3.892, 2.248, 11.56], [5.723, 0.973, 8.052], [9.358, 8.447, 9.685], [3.074, 9.871, 10.354], [6.803, 7.678, 8.124], [1.872, 5.429, 5.298], [10.202, 9.527, 8.756], [5.679, 7.827, 6.956], [3.469, 0.867, 12.294], [5.149, 3.364, 6.025], [10.038, 2.383, 5.631], [9.385, 9.998, 7.475], [8.171, 4.303, 7.453], [5.798, 0.552, 6.47], [4.08, 2.097, 9.923], [9.48, 3.697, 8.201], [8.848, 3.365, 5.091], [9.912, 1.813, 11.77], [4.233, 8.568, 6.76], [7.902, 8.848, 10.341], [9.24, 3.161, 9.677], [7.244, 10.468, 6.09], [8.555, 5.945, 5.321], [9.135, 7.288, 6.04], [2.679, 3.254, 11.916], [5.294, 2.341, 8.855], [8.223, 7.359, 7.399], [0.26, 7.228, 6.218], [1.817, 6.752, 6.254], [8.934, 8.699, 5.239], [9.742, 0.305, 11.294], [2.053, 1.124, 24.529], [6.171, 4.628, 20.787], [4.647, 2.874, 23.444], [11.196, 8.237, 20.8], [9.896, 6.374, 23.421], [4.856, 2.904, 21.32], [3.531, 4.623, 23.149], [7.611, 4.561, 19.01], [8.776, 4.625, 23.136], [3.663, 2.809, 19.472], [6.018, 2.878, 24.918], [8.46, 9.869, 24.954], [7.312, 1.123, 24.54], [10.515, 1.283, 19.184], [4.648, 6.376, 23.441], [8.94, 2.623, 19.684], [9.894, 9.874, 23.42], [3.205, 2.872, 24.965], [10.002, 4.436, 19.458], [10.262, 9.989, 21.361], [6.392, 8.769, 16.52], [7.313, 4.624, 24.538], [11.262, 2.874, 24.896], [2.057, 4.622, 24.531], [6.184, 5.166, 11.35], [5.161, 9.951, 21.292], [4.84, 4.568, 19.29], [6.058, 1.13, 22.959], [6.058, 8.124, 22.957], [8.461, 6.374, 24.952], [3.203, 6.375, 24.958], [2.254, 9.638, 21.072], [8.777, 8.124, 23.133], [11.305, 1.128, 22.939], [7.403, 2.942, 20.958], [10.171, 2.736, 21.309], [11.305, 8.128, 22.941], [7.219, 6.442, 20.722], [11.119, 1.986, 16.656], [7.314, 8.122, 24.536], [8.889, 6.242, 19.57], [8.461, 2.875, 24.954], [2.057, 8.125, 24.529], [1.959, 6.522, 20.517], [4.646, 9.877, 23.44], [6.017, 9.877, 24.912], [2.455, 6.723, 17.47], [3.202, 9.875, 24.962], [10.951, 0.117, 17.545], [10.085, 6.331, 21.259], [6.145, 1.237, 20.807], [6.794, 8.786, 19.302], [11.264, 6.375, 24.895], [6.017, 6.376, 24.917], [2.18, 2.857, 20.986], [5.749, 8.046, 20.816], [7.985, 0.648, 20.004], [3.49, 6.129, 19.181], [4.759, 6.246, 21.247], [11.546, 4.59, 20.754], [9.894, 2.875, 23.421], [1.139, 1.053, 20.896], [3.529, 1.127, 23.146], [11.305, 4.623, 22.943], [8.419, 2.614, 17.576], [3.532, 8.128, 23.148], [6.055, 4.629, 22.958], [7.882, 6.546, 17.491], [11.261, 9.88, 24.894], [8.776, 1.124, 23.143], [2.297, 4.466, 19.1], [5.835, 9.006, 14.297], [8.315, 9.604, 19.189], [3.077, 9.649, 19.439], [3.999, 8.113, 19.697], [6.388, 7.021, 16.559], [2.648, 2.339, 14.607], [11.392, 6.17, 16.77], [1.43, 9.204, 18.721], [5.261, 10.839, 15.235], [5.293, 1.653, 19.156], [2.355, 0.168, 16.29], [4.266, 9.816, 17.986], [9.649, 4.853, 16.442], [9.422, 10.267, 14.251], [4.024, 8.554, 15.253], [10.404, 6.694, 18.164], [2.109, 2.85, 16.124], [6.801, 4.584, 16.087], [5.118, 9.442, 12.505], [9.115, 1.41, 14.479], [9.091, 9.97, 17.694], [7.813, 9.427, 14.172], [2.709, 0.922, 19.423], [1.695, 4.607, 15.938], [10.486, 9.812, 15.566], [11.055, 7.196, 15.487], [9.323, 8.278, 19.819], [3.991, 10.046, 16.244], [3.414, 2.667, 17.318], [6.189, 6.981, 14.731], [8.124, 4.322, 17.155]]}, "run_times": ["melt and quench of 2 cells with the learned potential PET-MAD, 64 runs (174 atoms): 3,781 to 7,024 s each on 4 vCPUs (AMD EPYC, Intel Xeon).", "r²SCAN relaxation, 128 runs (174 atoms): 132 to 1,080 s each on 16 vCPUs (AMD EPYC, Intel Xeon).", "HSE06 single point, 3 runs (174 atoms): 662 to 1,084 s each on 16 vCPUs (AMD EPYC, Intel Xeon)."]}